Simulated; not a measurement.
{"formula": "CdZn3Te4", "space_group": "P-43m", "property": "doping limits", "method": {"name": "r²SCAN+rVV10 supercells of the charged native defects, at one k-point, corrected for their size, and set against HSE06's band edges", "program": "VASP 6.6.1, with our DFT code for the band edges and the permittivity, and pydefect 0.10.1 for the correction", "known_error": "Where two crystals' limits differed by 0.75 eV or more, the one with the lower value had reached the higher measured carrier density in 26 of 26 p-type pairs, mostly against three oxides, and 36 of 47 n-type ones, and in wide gaps the limits can be too hopeful by 0.7 eV or more."}, "notes": ["The limits are from vacancies of Cd, Zn and Te; interstitial Cd, Zn and Te; the antisites Te on Cd, Te on Zn, Cd on Te and Zn on Te. Net charges are in brackets, with any spin. With its electrons paired, each is taken at its usual charges, or, if it has none, at growing charges of both signs, up to one that is too great for it, and beyond 4 only as far as its ions' full charges lead. Unpaired electrons are tried where one of those states has a level for them. A listed state needn't be the defect's stable one anywhere in the gap, and at a high charge may include carriers that the host traps beside it. The supercell has 48 atoms, and its images lie 10.7 Å apart. There, at one mean-value k-point, away from Γ, VASP relaxed 52 defect structures with PBEsol, and then, with r²SCAN+rVV10, each defect's best at each charge that it held. A relaxation stops, often at its first step in the second functional, once it is predicted to gain under 4 meV more in the first or 8 meV in the second, and that gain is counted. One that runs out of steps may have up to 50 meV left. The size correction (after Kumagai and Oba) uses a static permittivity of 10.5.", "A limit is the Fermi level at which the first of these native defects costs nothing, and says nothing of whether a dopant dissolves or is shallow.", "The remaining notes are on the crystal's structure and ground state.", "The gap in r²SCAN+rVV10 is typically 20 to 30% too narrow, by our tests.", "With spin–orbit coupling a gap in r²SCAN+rVV10 is usually too narrow, so it needn't be nearer the real one than the gap without."], "caution": "Some of these results are doubtful; see the notes after them.", "structure": {"cell": {"a": 6.192}, "sites": [["Cd", "1a", 0, 0, 0], ["Zn", "3c", 0, 0.5, 0.5], ["Te", "4e", 0.2598, 0.2598, 0.2598]], "relaxed_in": "r²SCAN+rVV10", "starting_structure": "an ordered model of a disordered alloy, made by putting other elements into a structure from the Materials Project or the Crystallography Open Database and relaxing it with the learned potential PET-OMat"}, "values": {"host_band_gap_eV": 2.04, "p_type_limit_above_valence_band_eV": -0.52, "n_type_limit_below_conduction_band_eV": 0.24, "growth_for_these_limits": "the best for each doping"}, "ground_state": {"method": "r²SCAN+rVV10", "program": "our DFT code", "energy_above_hull_meV_per_atom": 11, "magnetic_order": "none"}, "notes_on_the_results": {"notes": ["Aligned by the mean electrostatic potential, HSE06's valence-band top lies 0.25 eV below r²SCAN+rVV10's, and its conduction-band bottom 0.23 eV above r²SCAN+rVV10's, whose gap is 1.57 eV with the supercell's settings. These values leave out spin–orbit coupling, which narrows the ground state's gap by 0.27 eV. The chemical potentials are bounded by the crystal's competing phases, calculated in our DFT code with r²SCAN+rVV10 at 0 K. Any lower form of its own formula is ignored. These energies put the crystal 11 meV per atom above its competing phases of other formulas, which is within the functional's error, so it is taken as level with them, which narrows the chemical potentials' range or fixes them.", "p-type limit: −0.52 eV, counted from the valence-band top into the gap, and so inside the band. Only with the Fermi level there would interstitial Zn (2+) and Te on Cd (2+) cost nothing. This is with chemical potentials, counted from the elements at 0 K, of −1.02 eV for Cd, −1.06 eV for Zn and −0.01 eV for Te, in equilibrium with solid CdTe from the Materials Project and solid ZnTe from the Materials Project.", "In that growth, with the Fermi level at the valence-band top, the formation energies, in the order in which the donors would pin it, are 1.04 eV for interstitial Zn (2+), 1.04 eV for Te on Cd (2+), 1.10 eV for interstitial Cd (2+), 1.11 eV for Te on Zn (2+), 1.87 eV for Te on Zn (3+, spin 1/2), 1.62 eV for the Te vacancy (2+), 4.29 eV for Cd on Te (4+), 3.56 eV for Cd on Te (3+, spin 1/2), 1.28 eV for Te on Zn (+, spin 1/2), 1.31 eV for Te on Cd (+, spin 1/2), 2.69 eV for Cd on Te (2+), 3.31 eV for Zn on Te (2+), 2.36 eV for interstitial Zn (+, spin 1/2), 2.38 eV for interstitial Cd (+, spin 1/2), 2.73 eV for the Te vacancy (+, spin 1/2), 3.51 eV for Cd on Te (+, spin 1/2) and 3.86 eV for Zn on Te (+, spin 1/2). Where a defect costs more at a greater charge, by these energies it never takes that charge with the Fermi level in the gap. Interstitial Zn (2+) has 4 Te at 2.65 Å and 6 Zn at 3.18 to 3.22 Å.", "n-type limit: 0.24 eV, counted from the conduction-band bottom into the gap. With the Fermi level there, the Zn vacancy (2−) and the Cd vacancy (2−) cost nothing. By HSE06's edges that is too near the edge to tell whether n-type doping is hindered. This is with chemical potentials, counted from the elements at 0 K, of 0.00 eV for Cd, −0.03 eV for Zn and −1.03 eV for Te, in equilibrium with elemental Cd, solid CdTe from the Materials Project and solid ZnTe from the Materials Project.", "In that growth, with the Fermi level at the conduction-band bottom, the formation energies, in the order in which the acceptors would pin it, are −0.48 eV for the Zn vacancy (2−), −0.48 eV for the Cd vacancy (2−), 1.04 eV for the Te vacancy (2−), 1.59 eV for the Te vacancy (3−, spin 1/2), 2.83 eV for Zn on Te (4−), 2.19 eV for Zn on Te (3−, spin 1/2), 3.04 eV for Cd on Te (4−), 1.53 eV for Zn on Te (2−), 2.46 eV for Cd on Te (3−, spin 1/2), 1.67 eV for Cd on Te (2−), 1.01 eV for the Zn vacancy (−, spin 1/2), 1.05 eV for the Cd vacancy (−, spin 1/2), 1.79 eV for Cd on Te (−, spin 1/2), 1.80 eV for the Te vacancy (−, spin 1/2), 1.80 eV for Zn on Te (−, spin 1/2), 3.61 eV for interstitial Te (2−) and 3.52 eV for interstitial Te (−, spin 1/2). Where a defect costs more at a greater charge, by these energies it never takes that charge with the Fermi level in the gap. Around the Zn vacancy (2−), its 4 nearest Te (at first 2.65 Å away) move about 0.15 Å inwards.", "Te on Cd (4+), Te on Cd (3+), Te on Zn (4+), Zn on Te (4+) and Zn on Te (3+) are left out, since each doesn't hold that charge here, and takes electrons from the valence band or from distant atoms. Whether a defect holds a charge was tested only in PBEsol or r²SCAN, so a state that is left out might be held with the Fermi level between r²SCAN's band edge and HSE06's. The p-type limit lies beyond r²SCAN's own band edge, so such a state could pin the Fermi level sooner."]}, "run_times": {"this_property": ["Our DFT code, r²SCAN single point, 2 runs (8 atoms): 6 s (54 k-points) and 10 s (256 k-points) on 4 vCPUs (AMD EPYC).", "Our DFT code, r²SCAN single point with band energies, 3 runs (8 atoms): from 6 s (5×5×5 k-mesh, bands at 4 k-points) to 10 s (54 k-points, bands at 19 k-points) on 4 vCPUs (AMD EPYC), summing to 25 s.", "Our DFT code, HSE06 single point with band energies (8 atoms, 54 k-points, bands at 1 k-point): 18 s on 16 vCPUs (AMD EPYC).", "Our DFT code, r²SCAN DFPT Γ-point phonons, permittivity and Born charges with their ground state (8 atoms, 54 k-points, 6×6×6 k-mesh for the density and further k-points of its own for the field's response): 75 s on 4 vCPUs (AMD EPYC).", "pydefect, finite-size charge corrections, 86 runs: 1 to 3 s each on 4 vCPUs, summing to 2.7 min.", "Its runs, timed or not, include those on the perfect crystal, and any on an element, but not those behind its hull of competing phases."]}}